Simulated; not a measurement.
{"formula": "Cs2Mn3S4", "space_group": "Ibam", "property": "effective masses", "method": {"name": "r²SCAN+rVV10 without spin–orbit coupling or phonons, as the bare bands' conductivity masses, averaged over each edge's carriers at 300 K", "program": "The DFT code and BoltzTraP2 26.3.1", "known_error": "We have no test on magnets or on bands as narrow as its electrons' and holes', whose masses depend strongly on the functional, and whose real carriers often hop as small polarons."}, "notes": ["A carrier's mass is the harmonic mean over directions.", "The distance to the next band is the least at one k-point, among the states within 0.1 eV of the edge.", "The moments are held in their order, which a real crystal may have lost at 300 K. Another order, even of nearly the same energy, can halve or double a heavy mass.", "Values are capped at 50 mₑ. A heavier mass is only rough, and the interpolation's noise can make it far too light.", "Coordinates of k are in the reciprocal axes of the conventional cell.", "The remaining notes are on the crystal's structure and ground state.", "Without a U, the gap in r²SCAN+rVV10 of a compound with moments on an open d shell can be several times too narrow.", "r²SCAN+rVV10 can choose the wrong magnetic order, or give one to a crystal that really has none."], "caution": "Some of these results are doubtful; see the notes after them.", "values": {"electron_mass_mₑ": 3.9, "electron_masses_by_direction_mₑ": {"along a": 2.0, "along b": 5.7, "along c": 11}, "electron_density_of_states_mass_mₑ": 4.2, "effective_density_of_conduction_states_at_300_K_per_cm3": 2.1e+20, "conduction_bottom_at": "Γ", "distance_to_the_next_conduction_band_of_its_spin_eV": 0.01, "hole_mass_mₑ": 4.8, "hole_masses_by_direction_mₑ": {"along a": 1.9, "along b": 11, "along c": "over 50"}, "hole_density_of_states_mass_mₑ": 6.9, "effective_density_of_valence_states_at_300_K_per_cm3": 4.5e+20, "valence_top_at": "zone-boundary point k = (0.5, 0, 0.5)", "distance_to_the_next_valence_band_of_its_spin_eV": 0.01}, "structure": {"cell": {"a": 5.802, "b": 11.371, "c": 14.058}, "sites": [["Cs", "8j", 0.2331, 0.3797, 0], ["Mn", "4a", 0, 0, 0.25], ["Mn", "8g", 0, 0.262, 0.25], ["S", "16k", 0.2263, 0.1329, 0.1543]], "relaxed_in": "r²SCAN+rVV10", "starting_structure": "a measured one from the Crystallography Open Database"}, "ground_state": {"method": "r²SCAN+rVV10", "program": "dft", "energy_above_hull_meV_per_atom": 0, "magnetic_order": "antiferromagnetic"}, "notes_on_the_results": {"notes": ["Holes, whose edge lies at the zone-boundary point k = (0.5, 0, 0.5): 1.91 mₑ along a, 11.2 along b and 150 along c, with a harmonic mean of 4.83. Their density-of-states mass, with all bands and valleys, is 6.88 mₑ. At the edge's own wavevector, the next band of its spin lies 0.37 eV lower. Among the states within 0.1 eV of the edge, that vertical distance falls to about 0.01 eV.", "HSE06 puts the conduction bottom at zone-boundary point k = (0, 0, 1), so the electrons' masses may differ from these.", "The remaining notes are on the crystal's structure and ground state.", "Only estimates put some other structures of this formula higher, so one may still be lower. They rest partly on a stored DFT result in the DFT code's r²SCAN, shifted by a fit to the scale of the DFT code's r²SCAN+rVV10, and partly on a structure that a learned potential relaxed, and DFT didn't."]}, "run_times": {"this_property": ["r²SCAN+rVV10 single point with band energies, 5 runs (18 atoms, 80 k-points, spin-polarised): from 31 s (bands at 30 k-points) to 2.4 min (bands at 320 k-points) on 16 vCPUs (AMD EPYC), summing to 8.8 min.", "BoltzTraP2, band interpolation and Boltzmann transport (18 atoms, 16 bands, 354 irreducible k-points): 7 s on 4 vCPUs (AMD EPYC).", "Together these used 2.4 vCPU-hours."]}}